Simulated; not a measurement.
{"formula": "Mo", "space_group": "Im-3m", "property": "the elastic constants, and the bulk, shear and Young's moduli", "method": {"name": "small strains, starting from the crystal as relaxed in r²SCAN", "program": "our DFT code", "run_in": "r²SCAN", "as_run": ["Our DFT code strained the relaxed crystal, in r²SCAN."], "in_general": "The cell is strained slightly along each independent direction, its atoms are relaxed, and the elastic constants are read from the stresses, in the ground state's own method and magnetic order. The moduli are Hill's means for a dense polycrystal at 0 K. They say how a perfect crystal gives at first, and nothing of when it yields or breaks. Our DFT code, VASP or ABINIT gives the forces and stresses, and our own scripts fit the constants to them. Outside our DFT code they also relax the atoms, and they correct VASP's stress for its cutoff."}, "notes": ["Our DFT code strained the relaxed crystal, in r²SCAN."], "values": {"bulk_modulus_in_GPa": 274, "shear_modulus_in_GPa": 127, "Young's_modulus_in_GPa": 330}, "structure": {"cell": {"a": 3.151}, "sites": [["Mo", "2a", 0, 0, 0]], "relaxed_in": "r²SCAN", "starting_structure": "a measured one from the Crystallography Open Database"}, "notes_on_the_results": {"notes": ["Elastic constants in GPa (atoms relaxed under strains of about 2%): C₁₁ = 495, C₁₂ = 163, C₄₄ = 106.", "A polycrystal, by Hill's mean: bulk modulus 274 GPa, shear modulus 127 GPa, Young's modulus 330 GPa, Poisson's ratio 0.30."]}, "run_times": {"this_calculation": ["Our DFT code, r²SCAN relaxation in a fixed cell for the elastic constants, 2 runs (1 atom, 30×30×30 k-mesh, 1 step): 20 to 48 s each on 4 vCPUs."]}}